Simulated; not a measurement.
{"reaction": "PH2(iBu) → PH3 + Me2C=CH2", "what": "β-Hydride elimination from iBu in isobutylphosphine, in the gas", "ligands": {"iBu": "isobutyl"}, "about": "Each species is calculated as one uncharged molecule in vacuum, in its lowest form found, whatever its form in a real solid, liquid or vapour. Molecules are chosen to fill series, and some have never been made.", "series": ["β-Hydride elimination from iBu in MH2(iBu), in the gas", "β-Hydride elimination from X in PH2X, in the gas"], "method": {"program": "The DFT code, in Gaussian basis sets, with all electrons and scalar relativity (X2C).", "structures": "Shapes, conformers and spins were searched with the learned potential OrbMol-v2. The lowest few of each spin were then relaxed in PBE0-D3(BJ), which also gave the harmonic vibrations. That used x2c-TZVPPall on C and H, and the energies' basis on other atoms.", "energies": "Single points on those structures, each with a search for lower electronic states, in x2c-TZVPPall (quadruple zeta from K on) with added diffuse functions, and with no counterpoise correction. Open shells are unrestricted, and so is a singlet where that lowers it. Each species has the spin that is lowest in ωB97M-V, which is the main method. ωB97M(2) is a double hybrid.", "CCSD(T)": "On restricted Hartree–Fock orbitals, in x2c-TZVPPall, plus MP2's change on going to x2c-QZVPPall with added diffuse functions. Hf to Hg instead have cc-pwCVTZ-PP and cc-pwCVQZ-PP, with core potentials. The valence is correlated, with any shells just under it, and the rest is frozen. It isn't extrapolated to a complete basis.", "thermal_terms": "An ideal gas at 1 bar, of rigid rotors with PBE0-D3(BJ)'s unscaled harmonic vibrations. The entropy of modes under about 100 cm⁻¹ is damped by Grimme's formula. Only one conformer counts, so entropies and free energies of floppy molecules are rough. All the methods share these terms, and the spin–orbit shift.", "charges_and_bond_orders": "Intrinsic charges and spin populations come from the DFT code's own form of intrinsic atomic orbitals, and bond orders are Wiberg–Mayer indices in similar orbitals.", "spin_orbit_coupling": "Only degenerate radicals' first-order lowering is counted, from their PBE0 orbitals, or for a free atom from the DFT code's built-in PBE atom."}, "check_against_measurements": "This kind of step is unchecked, as the check had no such case. On 16 measured enthalpies of reductive elimination (of H2, CH4, SiH4 or a halogen, mostly from groups 13 and 14), ωB97M-V is off by a mean of 11 kJ/mol (3.7%), and passes the marks that were set beforehand.", "check_of_the_search": "Of 139 random reactions that were searched again, with 2.5 times the effort and other random starts, 0 of 263 species and 2 of 32 saddles came out over 4 kJ/mol lower. The largest fall in a barrier was 41 kJ/mol (13%). The reaction enthalpies moved by a mean of 0.1 kJ/mol (0.04%). That leaves out 1 whose repeat hadn't ended.", "products_less_reactants": {"enthalpy_at_298_K_kJ_per_mol": {"ωB97M-V": 78.2, "PBE0-D3(BJ)": 88.4, "r²SCAN-D4": 77.9, "ωB97M(2)": 80.3, "CCSD(T)": 76.9}, "agreement": "The 5 values agree on its sign. They span 12 kJ/mol, or 15% of ωB97M-V's.", "its_parts_kJ_per_mol": {"ωB97M-V electronic energy": 94.9, "spin–orbit shift": 0.0, "PBE0-D3(BJ) zero-point energy": -21.1, "heating to 298 K": 4.5}, "PBE0-D3(BJ)_entropy_at_298_K_J_per_mol_K": 148, "ωB97M-V_Gibbs_energy_at_1_bar_kJ_per_mol": {"298 K": 34, "500 K": 3, "700 K": -27}, "D3(BJ)_dispersion's_part_of_PBE0's_value_kJ_per_mol": 11.0}, "barrier": {"path": "One step, in the reactant's spin, in which a hydrogen moves from the ligand's β carbon to the centre, through a four-membered ring. No other mechanism was searched, and one may be faster.", "search": "It's the lowest found in 16 tries with the learned potential OrbMol-v2, refined in PBE0-D3(BJ). Only the potential's own saddle, which lies close by, was followed downhill to both sides.", "check_against_measurements": "This reaction counts as unchecked, as the check had too few cases like it. A check on 9 measured activation energies (of β-hydride elimination from alkyls of B, Al and Ga, and of the decay of SiH4, Si2H6 and GeH4) missed its marks, as only 5 gave a saddle in PBE0. With ωB97M-V added for such saddles, 9 of the same cases give one, and ωB97M-V is off by a mean of 10 kJ/mol (6.3%), and most on Si2H6, whose saddle lies under its products. Its changes between like molecules are 83% off, and too few are clear for a verdict.", "from_the_separate_reactants_to_the_saddle_without_tunnelling": {"enthalpy_at_298_K_kJ_per_mol": {"ωB97M-V": 295.0, "PBE0-D3(BJ)": 275.9, "r²SCAN-D4": 260.0, "ωB97M(2)": 294.5, "CCSD(T)": 283.9}, "agreement": "The 5 values agree on its sign. They span 35 kJ/mol, or 12% of ωB97M-V's.", "its_parts_kJ_per_mol": {"ωB97M-V electronic energy": 314.3, "spin–orbit shift": 0.0, "PBE0-D3(BJ) zero-point energy": -19.6, "heating to 298 K": 0.3}, "PBE0-D3(BJ)_entropy_at_298_K_J_per_mol_K": 2, "ωB97M-V_Gibbs_energy_at_1_bar_kJ_per_mol": {"298 K": 294, "500 K": 294, "700 K": 292}, "D3(BJ)_dispersion's_part_of_PBE0's_value_kJ_per_mol": -0.1}, "saddle_in_PBE0-D3(BJ)": {"imaginary_wavenumber_cm⁻¹": 1341, "breaking": [{"bond": "C–H", "length_Å": 1.395, "order": 0.4}, {"bond": "P–C", "length_Å": 2.438, "order": 0.6}], "forming": [{"bond": "P–H", "length_Å": 1.665, "order": 0.56}], "moving_hydrogen's_intrinsic_charge_e": 0.11, "centre's_intrinsic_charge_e": 0.02, "atoms_Å": "P 0.000 0.000 0.000; H -0.141 0.934 -1.123; H 0.773 0.959 0.695; C 2.264 -0.805 2.618; C 1.005 -1.382 2.016; C 0.998 -2.878 1.791; C -0.220 -0.761 2.306; H 2.219 0.284 2.659; H 3.146 -1.087 2.041; H 2.407 -1.172 3.639; H 1.140 -1.006 0.679; H 1.898 -3.203 1.264; H 0.132 -3.178 1.199; H 0.958 -3.413 2.744; H -1.150 -1.308 2.235; H -0.257 0.176 2.846"}}, "rates": {"method": "Transition-state theory for this one path, with no tunnelling or recrossing. It's capped where the step or its reverse would outrun the collisions of hard spheres 5 Å across. It's the forward rate alone, in the high-pressure limit, so a small molecule at a reactor's pressure can be far slower, and a surface far faster. The rates aren't checked against measurements, and an error of 10 kJ/mol changes one 8-fold at 300 °C. The methods share their entropies, whose error can be tenfold too, and isn't in the spread.", "200 °C": {"log10_of_the_rate_per_s": {"ωB97M-V": -19.4, "PBE0-D3(BJ)": -17.3, "r²SCAN-D4": -15.6, "ωB97M(2)": -19.4, "CCSD(T)": -18.2}, "spread_across_methods_in_powers_of_ten": 3.9, "in_ωB97M-V": {"set_by": "the saddle", "ΔH_kJ_per_mol": 296, "log10_of_the_prefactor_of_exp(−ΔH/RT)_per_s": 13.2}}, "300 °C": {"log10_of_the_rate_per_s": {"ωB97M-V": -13.6, "PBE0-D3(BJ)": -11.9, "r²SCAN-D4": -10.4, "ωB97M(2)": -13.6, "CCSD(T)": -12.6}, "spread_across_methods_in_powers_of_ten": 3.2, "in_ωB97M-V": {"set_by": "the saddle", "ΔH_kJ_per_mol": 296, "log10_of_the_prefactor_of_exp(−ΔH/RT)_per_s": 13.3}}, "400 °C": {"log10_of_the_rate_per_s": {"ωB97M-V": -9.5, "PBE0-D3(BJ)": -8.1, "r²SCAN-D4": -6.8, "ωB97M(2)": -9.5, "CCSD(T)": -8.7}, "spread_across_methods_in_powers_of_ten": 2.7, "in_ωB97M-V": {"set_by": "the saddle", "ΔH_kJ_per_mol": 296, "log10_of_the_prefactor_of_exp(−ΔH/RT)_per_s": 13.4}}}, "species": [{"species": "PH2(iBu)", "name": "isobutylphosphine", "formula": "C4H11P", "spin": "singlet", "starts_relaxed": {"by the learned potential": 32, "by DFT, until clearly higher": 3}, "in_PBE0-D3(BJ)": {"bonds_to_the_centre": [{"ligand": "H", "count": 2, "distances_Å": {"P–H": 1.419}, "bond_order": 0.98, "relaxed_force_constant_N_per_m": 331, "ligand's_intrinsic_charge_e": -0.02}, {"ligand": "iBu", "count": 1, "distances_Å": {"P–C": 1.851}, "bond_order": 1.0, "relaxed_force_constant_N_per_m": 271, "ligand's_intrinsic_charge_e": -0.14}], "angles_degrees": {"C–P–H": [98, 99], "H–P–H": [93]}, "centre's_charge_e": {"intrinsic": 0.17, "Bader": 1.49}, "dipole_moment_D": 1.39, "highest_filled_level_eV": -7.08, "orbital_gap_eV": 6.83, "zero_point_energy_kJ_per_mol": 367.2, "entropy_at_298_K_J_per_mol_K": 352, "strongest_harmonic_infrared_bands_[cm⁻¹,km/mol]": [[2383, 53], [2404, 56], [3038, 68], [3112, 55], [3118, 33]], "atoms_Å": "P 0.000 0.000 0.000; H 0.815 1.070 0.453; H -1.112 0.412 0.785; C -0.215 3.208 -1.250; C -1.196 2.111 -1.630; C -1.794 2.384 -3.004; C -0.558 0.723 -1.610; H -0.696 4.188 -1.287; H 0.182 3.071 -0.244; H 0.630 3.227 -1.945; H -2.011 2.111 -0.897; H -2.527 1.623 -3.279; H -2.290 3.357 -3.032; H -1.014 2.388 -3.771; H -1.261 -0.008 -2.022; H 0.312 0.700 -2.277"}}, {"species": "PH3", "name": "phosphine", "formula": "H3P", "spin": "singlet", "starts_relaxed": {"by the learned potential": 16, "by DFT, until clearly higher": 3}, "in_PBE0-D3(BJ)": {"bonds_to_the_centre": [{"ligand": "H", "count": 3, "distances_Å": {"P–H": 1.419}, "bond_order": 1.0, "relaxed_force_constant_N_per_m": 334, "ligand's_intrinsic_charge_e": 0.01}], "angles_degrees": {"H–P–H": [93]}, "centre's_charge_e": {"intrinsic": -0.03, "Bader": 1.5}, "dipole_moment_D": 0.63, "highest_filled_level_eV": -7.89, "orbital_gap_eV": 7.65, "zero_point_energy_kJ_per_mol": 62.8, "entropy_at_298_K_J_per_mol_K": 210, "strongest_harmonic_infrared_bands_[cm⁻¹,km/mol]": [[1002, 17], [1131, 22], [2407, 29], [2418, 100]], "atoms_Å": "P 0.000 0.000 0.000; H 1.240 -0.593 -0.353; H 0.581 1.280 0.195; H 0.134 -0.353 1.368"}}, {"species": "Me2C=CH2", "name": "isobutene", "formula": "C4H8", "smiles": "C=C(C)C", "spin": "singlet"}], "run_times": ["search over shapes, conformers and spins, with the learned potential OrbMol-v2, 3 runs (4 to 16 atoms): 12 to 24 s each on 4 vCPUs (AMD EPYC, Intel Xeon).", "PBE0-D3(BJ) relaxations and vibrations, in the DFT code, 3 runs (4 to 16 atoms): 8 to 102 s each on 4 vCPUs (AMD EPYC).", "single points in four functionals, with PBE0's charges and bond orders, in the DFT code, 4 runs (4 to 16 atoms): 10 to 102 s each on 4 vCPUs (AMD EPYC).", "CCSD(T) in a triple-zeta basis, and MP2 in a quadruple-zeta one, in the DFT code, 2 runs (16 atoms): 63 to 75 s each on 16 vCPUs (AMD EPYC).", "CCSD(T) in a triple-zeta basis, and MP2 in a quadruple-zeta one, in the DFT code (4 atoms): 3 s on 4 vCPUs (AMD EPYC).", "CCSD(T) in a triple-zeta basis, and MP2 in a quadruple-zeta one, in the DFT code (12 atoms): 16 s on 8 vCPUs (AMD EPYC).", "search for the saddle point, with the learned potential OrbMol-v2 (16 atoms): 189 s on 4 vCPUs (AMD EPYC).", "PBE0-D3(BJ) saddle search and vibrations, in the DFT code (16 atoms): 104 s on 4 vCPUs (AMD EPYC)."]}